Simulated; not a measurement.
{"formula": "HfCo6Si4", "space_group": "P-6m2", "property": "electric field gradients and quadrupole couplings", "method": {"name": "r²SCAN", "program": "dft", "known_error": "In our tests on 74 crystals, none a known magnet or with a U, 83 quadrupole couplings lay typically 10% from the measured ones, but small ones can be far off, and in four salts with nearly degenerate d orbitals Fe's Mössbauer splittings were mostly 1.6 to 3 times too large."}, "notes": ["The gradients are for atoms at rest. Vzz is the tensor's principal value of largest size. A coupling is the size of eQVzz/h, for the isotope's tabulated quadrupole moment Q (Stone, IAEA, INDC(NDS)-0833, 2021). A site's number counts its element's sites in the structure's order.", "Spin–orbit coupling is left out, which can move the gradients at and beside Hf. In our tests it moved some heavy elements' by next to nothing, and Bi's in Bi₂Se₃ by over half.", "The gradients are those of the magnetic state, whose order, uneven filling of the orbitals or slight distortion can give a site a gradient or an asymmetry that the structure's symmetry forbids. Where it makes a site's atoms differ, the largest is given. An NQR line leaves out the hyperfine field of that order, which would split it.", "The remaining notes are on the crystal's structure and ground state.", "r²SCAN puts the magnetic metals Cr, Fe and Co too low in energy beside many of their compounds, so one that has been made can seem unstable, most of all where that element is among its competing phases.", "r²SCAN can give a metal moments that are too large, or that the real one lacks, and can choose the wrong order."], "caution": "Some of these results are doubtful; see the notes after them.", "structure": {"cell": {"a": 6.472, "c": 3.53}, "sites": [["Hf", "1a", 0, 0, 0], ["Co", "3j", 0.5339, 0.4661, 0], ["Co", "3k", 0.2025, 0.7975, 0.5], ["Si", "1c", "1/3", "2/3", 0], ["Si", "3k", 0.8029, 0.1971, 0.5]], "relaxed_in": "r²SCAN", "starting_structure": "a guess, made by putting other elements into a structure that a learned potential had relaxed, and scaling its cell"}, "values": {"sites": {"Hf": {"Vzz_1e21_V_per_m2": -12.6, "asymmetry": 0.0, "isotope": "177Hf", "quadrupole_coupling_size_MHz": 1023, "highest_NQR_line_MHz": 219}, "Co1": {"Vzz_1e21_V_per_m2": 3.99, "asymmetry": 0.13, "Vzz_axis": "at right angles to c", "isotope": "59Co", "quadrupole_coupling_size_MHz": 40.6, "highest_NQR_line_MHz": 8.68}, "Co2": {"Vzz_1e21_V_per_m2": -1.45, "asymmetry": 0.06, "Vzz_axis": "at right angles to c", "isotope": "59Co", "quadrupole_coupling_size_MHz": 14.8, "highest_NQR_line_MHz": 3.16}, "Si1": {"Vzz_1e21_V_per_m2": -0.55, "asymmetry": 0.0}, "Si2": {"Vzz_1e21_V_per_m2": 3.54, "asymmetry": 0.27}}}, "ground_state": {"method": "r²SCAN", "program": "dft", "energy_above_hull_meV_per_atom": 9, "magnetic_order": "antiferromagnetic"}, "notes_on_the_results": {"notes": ["By Löwdin's projections, Co1's d orbitals hold 8.04 electrons, and dxy + dx²−y² − (dxz + dyz)/2 − dz² is +0.09, with z along the axis of Vzz; Co2's d orbitals hold 7.99 electrons, and dxy + dx²−y² − (dxz + dyz)/2 − dz² is −0.04, with z along the axis of Vzz. These counts move charge from anions to cations, so they compare only between sites with like neighbours, and to about 0.03 electron. A positive imbalance makes Vzz more positive, but uneven p orbitals, which aren't counted, often outweigh it.", "At Hf, Si1 and Si2, a coarser mesh of k-points may change the gradient by up to a quarter, or by 0.04 × 10²¹ V/m² where it is small."]}, "run_times": {"this_property": ["r²SCAN single point with electric field gradients, 2 runs (22 atoms, spin-polarised): 45 s (448 k-points) and 61 s (900 k-points) on 16 vCPUs (AMD EPYC).", "r²SCAN single point (22 atoms, 448 k-points, spin-polarised): 58 s on 16 vCPUs (AMD EPYC).", "Together these used 44 vCPU-minutes."]}}